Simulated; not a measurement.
{"formula": "Rb2MnF5", "space_group": "P4/mmm", "property": "electric field gradients and quadrupole couplings", "method": {"name": "r²SCAN+U (U = 1.7 eV on Mn)", "program": "dft", "known_error": "In our tests on 74 crystals, none a known magnet or with a U, 83 quadrupole couplings lay typically 10% from the measured ones, but small ones can be far off, and in four salts with nearly degenerate d orbitals Fe's Mössbauer splittings were mostly 1.6 to 3 times too large."}, "notes": ["The gradients are for atoms at rest. Vzz is the tensor's principal value of largest size. A coupling is the size of eQVzz/h, for the isotope's tabulated quadrupole moment Q (Stone, IAEA, INDC(NDS)-0833, 2021). A site's number counts its element's sites in the structure's order.", "The gradients are those of the magnetic state, whose order, uneven filling of the orbitals or slight distortion can give a site a gradient or an asymmetry that the structure's symmetry forbids. Where it makes a site's atoms differ, the largest is given. An NQR line leaves out the hyperfine field of that order, which would split it.", "The remaining notes are on the crystal's structure and ground state.", "In our tests on five chlorides and bromides, the gap in r²SCAN with a U was up to 1.5 eV too narrow. We have tested no fluoride, whose gap may be several eV too narrow.", "r²SCAN+U can choose the wrong magnetic order, or give one to a crystal that really has none."], "caution": "The crystal's structure or ground state is in some doubt; see the notes after the results.", "structure": {"cell": {"a": 6.032, "c": 4.155}, "sites": [["Rb", "2e", 0, 0.5, 0.5], ["Mn", "1a", 0, 0, 0], ["F", "1b", 0, 0, 0.5], ["F", "4j", 0.2187, 0.2187, 0]], "relaxed_in": "r²SCAN+U (U = 1.7 eV on Mn)", "starting_structure": "a calculated one from the Materials Project"}, "values": {"sites": {"Rb": {"Vzz_1e21_V_per_m2": 5.3, "asymmetry": 0.09, "isotope": "87Rb", "quadrupole_coupling_size_MHz": 17.1, "highest_NQR_line_MHz": 8.56}, "Mn": {"Vzz_1e21_V_per_m2": -6.64, "asymmetry": 0.0, "Vzz_axis": "along c (towards a neighbouring F)", "isotope": "55Mn", "quadrupole_coupling_size_MHz": 53.0, "highest_NQR_line_MHz": 15.9}, "F1": {"Vzz_1e21_V_per_m2": 6.83, "asymmetry": 0.0}, "F2": {"Vzz_1e21_V_per_m2": 9.01, "asymmetry": 0.14}}}, "ground_state": {"method": "r²SCAN+U", "program": "dft", "energy_above_hull_meV_per_atom": 0, "magnetic_order": "antiferromagnetic"}, "notes_on_the_results": {"notes": ["By Löwdin's projections, Mn's d orbitals hold 4.90 electrons, and dxy + dx²−y² − (dxz + dyz)/2 − dz² is −0.53, with z along the axis of Vzz. These counts move charge from anions to cations, so they compare only between sites with like neighbours, and to about 0.03 electron. A positive imbalance makes Vzz more positive, but uneven p orbitals, which aren't counted, often outweigh it.", "The remaining notes are on the crystal's structure and ground state.", "The electrons with a U may settle in several states, and this is the lowest that a search found in this cell."]}, "run_times": {"this_property": ["r²SCAN+U single point with electric field gradients (16 atoms, 5×5×5 k-mesh, spin-polarised): 16 s on 4 vCPUs (AMD EPYC).", "r²SCAN+U single point (16 atoms, 5×5×5 k-mesh, spin-polarised): 22 s on 4 vCPUs (AMD EPYC).", "Together these used 2.5 vCPU-minutes."]}}